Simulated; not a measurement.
{"formula": "Cs3Pb2(CO3)3I", "space_group": "C2/m", "property": "effective masses", "method": {"name": "r²SCAN without spin–orbit coupling or phonons, as the bare bands' conductivity masses, averaged over each edge's carriers at 300 K", "program": "The DFT code and BoltzTraP2 26.3.1", "known_error": "Without spin–orbit coupling, masses in compounds of Tl, Pb, Bi, Po or At can be far off, and in our tests on two lead chalcogenides were about four times the measured ones or more."}, "notes": ["A carrier's mass is the harmonic mean over directions.", "The distance to the next band is the least at one k-point, among the states within 0.1 eV of the edge.", "Spin–orbit coupling on its heavy atoms can change the masses markedly.", "Values are capped at 50 mₑ. A heavier mass is only rough, and the interpolation's noise can make it far too light.", "Coordinates of k are in the reciprocal axes of the conventional cell.", "The remaining notes are on the crystal's structure and ground state.", "The gap in r²SCAN is typically 20 to 30% too narrow, by our tests.", "With spin–orbit coupling a gap in r²SCAN is usually too narrow, so it needn't be nearer the real one than the gap without."], "caution": "The crystal's structure or ground state is in some doubt; see the notes after the results.", "values": {"electron_mass_mₑ": 2.4, "electron_masses_by_direction_mₑ": {"along b": 0.97, "along c": 4.7, "normal to the bc plane": "over 50"}, "electron_density_of_states_mass_mₑ": 2.6, "effective_density_of_conduction_states_at_300_K_per_cm3": 1.1e+20, "conduction_bottom_at": "zone-boundary point k = (1, 0, 0)", "distance_to_the_next_conduction_band_eV": 0.25, "hole_mass_mₑ": 2.6, "hole_masses_by_direction_mₑ": {"along c": 1.3, "along b": 2.6, "normal to the bc plane": "over 50"}, "hole_density_of_states_mass_mₑ": 3.4, "effective_density_of_valence_states_at_300_K_per_cm3": 1.5e+20, "valence_top_at": "zone-boundary point k = (0.5, 0.5, 0)", "distance_to_the_next_valence_band_eV": 0.08}, "structure": {"cell": {"a": 24.953, "b": 5.428, "c": 12.909, "beta": 114.35}, "sites": [["Cs", "4i", 0.0178, 0, 0.1978], ["Cs", "4i", 0.207, 0, 0.8393], ["Cs", "4i", 0.2227, 0, 0.3576], ["Pb", "4i", 0.3956, 0, 0.9621], ["Pb", "4i", 0.4036, 0, 0.5231], ["C", "4i", 0.1458, 0, 0.5417], ["C", "4i", 0.1504, 0, 0.0471], ["C", "4i", 0.362, 0, 0.7121], ["O", "4i", 0.1024, 0, 0.062], ["O", "4i", 0.104, 0, 0.4414], ["O", "4i", 0.3312, 0, 0.7722], ["O", "4i", 0.3336, 0, 0.6028], ["O", "4i", 0.418, 0, 0.7595], ["O", "8j", 0.1669, 0.2055, 0.5927], ["O", "8j", 0.1746, 0.2052, 0.0392], ["I", "4i", 0.4234, 0, 0.2594]], "relaxed_in": "r²SCAN", "starting_structure": "a calculated one from the Materials Cloud three-dimensional crystals database, as copied in the data set Massive Atomic Diversity"}, "ground_state": {"method": "r²SCAN", "program": "dft", "energy_above_hull_meV_per_atom": 0, "magnetic_order": "none"}, "notes_on_the_results": {"notes": ["Electrons, whose edge lies at the zone-boundary point k = (1, 0, 0): 0.97 mₑ along b, 4.65 along c and 73 normal to the bc plane, with a harmonic mean of 2.37. Their density-of-states mass, with all bands and valleys, is 2.61 mₑ. At the edge's own wavevector, the next band lies 0.31 eV higher. Among the states within 0.1 eV of the edge, that vertical distance falls to about 0.25 eV.", "Holes, whose edge lies at the zone-boundary point k = (0.5, 0.5, 0): 1.27 mₑ along c, 2.61 along b and 660 normal to the bc plane, with a harmonic mean of 2.56. Their density-of-states mass, with all bands and valleys, is 3.35 mₑ. At the edge's own wavevector, the next band lies 0.12 eV lower. Among the states within 0.1 eV of the edge, that vertical distance falls to about 0.08 eV.", "The remaining notes are on the crystal's structure and ground state.", "The ground state's band edges weren't searched for again with spin–orbit coupling, so its gap with that may be too wide."]}, "run_times": {"this_property": ["r²SCAN single point with band energies, 6 runs (36 atoms, 15 k-points): from 8 s (bands at 1 k-point) to 1.7 min (bands at 320 k-points) on 16 vCPUs (AMD EPYC), summing to 6.7 min.", "BoltzTraP2, band interpolation and Boltzmann transport (36 atoms, 9 bands, 435 irreducible k-points): 4 s on 4 vCPUs (AMD EPYC).", "Together these used 1.8 vCPU-hours."]}}